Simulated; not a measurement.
{"series": "Scattering at the faces of Ru (hcp), with a thin quenched layer of Ta", "what_changes": "the face", "about": "These values are gathered from the members' own records, and the series may have further members that aren't given here. A pair of members is compared in the methods that have both. The methods disagree on it if two put it in opposite orders, each by more than any stated margin, and it's otherwise too close to tell if one is within that margin. Signs are counted likewise. A percentage is null where the mean size is within the margin. Agreement between methods doesn't show that they're right.", "quantities": [{"quantity": "drift_lost", "methods_and_checks": ["Plane-wave PAW DFT in the DFT code gave the probabilities with which the face reflects each Bloch state at the Fermi level of a half-infinite crystal into each other one. Boltzmann's equation then gave what that costs a current along the face, with the crystal's own band velocities and one mean free path for all states. Nothing is fitted. Structures were relaxed in r²SCAN (with rVV10 under a sheet), in cells about 1 nm wide, but for steps and ordered layers. A learned potential first relaxed any defects and roughness, and annealed or melted any cover that was laid at random, which may have ordered. All methods share those structures. Faces and their endings were chosen by their geometry, and not by their energies. drift_lost is 0 for a face that keeps every electron's velocity along it, and 1 for a diffuse one, and it passes 1 where electrons are turned back. One minus it is the specularity that gives a thick film the same resistivity under Fuchs' boundary condition on this crystal's own Fermi surface. That isn't the one that the free-electron formula would fit, nor the share that keeps its wavevector. The added resistivity times the thickness is for one such face on a film that is much thicker than the mean free path, and doesn't depend on that path. Both are means over the current's directions in the face, unless one is named. A point defect's cross-section is the rise in drift_lost over the flat bare face's, times the area for each defect. The atoms are frozen. Left out are roughness on scales beyond the cell, any conduction by surface states or by a covering layer itself, collisions while an electron lingers at the face, and a thin film's own quantised bands. This method missed its lab check. The main method differed from 14 measured rises in resistivity of thin single-crystal films, of 6 elemental metals, by a factor of 1.8 on average (all too low), with a guessed roughness or cover and the other face diffuse. In the one magnet it was over fourfold too low. It differed from 12 measured effects of covering or roughening a face by a factor of 2.0 on average, and on differences between one metal's covers did hardly better than predicting none. Nearly all of those measurements are from one laboratory. No compound has a firm check. Earlier calculations of scattering at faces missed too. For adsorbates in eight small cells, a cutoff of 570 eV, a thicker slab and a denser self-consistent mesh each moved drift_lost by at most 1.5%, four times the summed k-points by at most 3% (but one bare face's by 7%), and a deeper and finer relaxation by at most 6%. Cells 1.5 times as wide moved it by at most 3% for four rough faces and by +13% for an oxidised one, and raised four lone adsorbates' cross-sections by 0 to 23%. A smearing of 0.2 eV can itself change a face's reflections. Quantum wave packets, in tight-binding models fitted to DFT, were run on wide unrelaxed films 4 to 10 nm thick, with a lifetime of 15 fs. Their rise over the bulk's resistivity was the following multiple of this model's for the same finite film: 1.07 to 1.4 for rough Cu(111) and Cu(100), 1.4 to 1.6 for rough Rh(111), 1.6 to 2.4 for rough Mo(100), 0.8 to 0.9 for flat Cu(111), 1.2 to 1.3 for flat Rh(111), and 1.6 to 1.9 for flat Mo(100). On flat Cu(100) they gave a rise of 2 to 4%, where this model gives under 0.5%."], "members": [{"member": "Ru(0001)", "note": "So thin a metal can crystallise as it cools, and its scattering then hangs on how its count of atoms fits the cell. Here each sample formed planes, of 13+13 atoms.", "r²SCAN": 0.623, "PBEsol": 0.615, "LAK": 0.635}, {"member": "Ru(10-10), ending in Ru that lies 0.78 Å above the next layer", "note": "So thin a metal can crystallise as it cools, and its scattering then hangs on how its count of atoms fits the cell. Here each sample formed planes, of 12+12 atoms. The two samples have the same energy within 5 meV, and are probably one ordered structure, so their mean isn't one over disorder.", "r²SCAN": 0.47, "PBEsol": 0.471, "LAK": 0.462}, {"member": "Ru(11-20)", "note": "So thin a metal can crystallise as it cools, and its scattering then hangs on how its count of atoms fits the cell. Here each sample formed planes, of 8+8+5 atoms.", "r²SCAN": 0.521, "PBEsol": 0.525, "LAK": 0.518}], "agreement": {"margin": 0.02, "all methods": {"on_each_member's_sign": {"agree": 3, "disagree": 0}, "on_each_pair's_order": {"agree": 3, "disagree": 0}}, "PBEsol against r²SCAN": {"on_each_member's_sign": {"agree": 3, "disagree": 0}, "on_each_pair's_order": {"agree": 3, "disagree": 0}, "mean_difference": -0.001, "mean_absolute_difference_as_percent_of_the_mean_size": 0.8, "mean_absolute_difference_in_changes_between_members_as_percent_of_their_mean_size": 7.8}, "LAK against r²SCAN": {"on_each_member's_sign": {"agree": 3, "disagree": 0}, "on_each_pair's_order": {"agree": 3, "disagree": 0}, "mean_difference": 0.000333, "mean_absolute_difference_as_percent_of_the_mean_size": 1.4, "mean_absolute_difference_in_changes_between_members_as_percent_of_their_mean_size": 13.1}}}, {"quantity": "one face's added resistivity times the film's thickness, in µΩ cm nm", "methods_and_checks": ["Plane-wave PAW DFT in the DFT code gave the probabilities with which the face reflects each Bloch state at the Fermi level of a half-infinite crystal into each other one. Boltzmann's equation then gave what that costs a current along the face, with the crystal's own band velocities and one mean free path for all states. Nothing is fitted. Structures were relaxed in r²SCAN (with rVV10 under a sheet), in cells about 1 nm wide, but for steps and ordered layers. A learned potential first relaxed any defects and roughness, and annealed or melted any cover that was laid at random, which may have ordered. All methods share those structures. Faces and their endings were chosen by their geometry, and not by their energies. drift_lost is 0 for a face that keeps every electron's velocity along it, and 1 for a diffuse one, and it passes 1 where electrons are turned back. One minus it is the specularity that gives a thick film the same resistivity under Fuchs' boundary condition on this crystal's own Fermi surface. That isn't the one that the free-electron formula would fit, nor the share that keeps its wavevector. The added resistivity times the thickness is for one such face on a film that is much thicker than the mean free path, and doesn't depend on that path. Both are means over the current's directions in the face, unless one is named. A point defect's cross-section is the rise in drift_lost over the flat bare face's, times the area for each defect. The atoms are frozen. Left out are roughness on scales beyond the cell, any conduction by surface states or by a covering layer itself, collisions while an electron lingers at the face, and a thin film's own quantised bands. This method missed its lab check. The main method differed from 14 measured rises in resistivity of thin single-crystal films, of 6 elemental metals, by a factor of 1.8 on average (all too low), with a guessed roughness or cover and the other face diffuse. In the one magnet it was over fourfold too low. It differed from 12 measured effects of covering or roughening a face by a factor of 2.0 on average, and on differences between one metal's covers did hardly better than predicting none. Nearly all of those measurements are from one laboratory. No compound has a firm check. Earlier calculations of scattering at faces missed too. For adsorbates in eight small cells, a cutoff of 570 eV, a thicker slab and a denser self-consistent mesh each moved drift_lost by at most 1.5%, four times the summed k-points by at most 3% (but one bare face's by 7%), and a deeper and finer relaxation by at most 6%. Cells 1.5 times as wide moved it by at most 3% for four rough faces and by +13% for an oxidised one, and raised four lone adsorbates' cross-sections by 0 to 23%. A smearing of 0.2 eV can itself change a face's reflections. Quantum wave packets, in tight-binding models fitted to DFT, were run on wide unrelaxed films 4 to 10 nm thick, with a lifetime of 15 fs. Their rise over the bulk's resistivity was the following multiple of this model's for the same finite film: 1.07 to 1.4 for rough Cu(111) and Cu(100), 1.4 to 1.6 for rough Rh(111), 1.6 to 2.4 for rough Mo(100), 0.8 to 0.9 for flat Cu(111), 1.2 to 1.3 for flat Rh(111), and 1.6 to 1.9 for flat Mo(100). On flat Cu(100) they gave a rise of 2 to 4%, where this model gives under 0.5%."], "members": [{"member": "Ru(0001)", "note": "So thin a metal can crystallise as it cools, and its scattering then hangs on how its count of atoms fits the cell. Here each sample formed planes, of 13+13 atoms.", "r²SCAN": 4.45, "PBEsol": 4.42, "LAK": 4.55}, {"member": "Ru(10-10), ending in Ru that lies 0.78 Å above the next layer", "note": "So thin a metal can crystallise as it cools, and its scattering then hangs on how its count of atoms fits the cell. Here each sample formed planes, of 12+12 atoms. The two samples have the same energy within 5 meV, and are probably one ordered structure, so their mean isn't one over disorder.", "r²SCAN": 3.18, "PBEsol": 3.19, "LAK": 3.12}, {"member": "Ru(11-20)", "note": "So thin a metal can crystallise as it cools, and its scattering then hangs on how its count of atoms fits the cell. Here each sample formed planes, of 8+8+5 atoms.", "r²SCAN": 4.01, "PBEsol": 4.06, "LAK": 3.98}], "agreement": {"margin": 0.3, "all methods": {"on_each_member's_sign": {"agree": 3, "disagree": 0}, "on_each_pair's_order": {"agree": 3, "disagree": 0}}, "PBEsol against r²SCAN": {"on_each_member's_sign": {"agree": 3, "disagree": 0}, "on_each_pair's_order": {"agree": 3, "disagree": 0}, "mean_difference": 0.01, "mean_absolute_difference_as_percent_of_the_mean_size": 0.8, "mean_absolute_difference_in_changes_between_members_as_percent_of_their_mean_size": 6.3}, "LAK against r²SCAN": {"on_each_member's_sign": {"agree": 3, "disagree": 0}, "on_each_pair's_order": {"agree": 3, "disagree": 0}, "mean_difference": 0.00333, "mean_absolute_difference_as_percent_of_the_mean_size": 1.6, "mean_absolute_difference_in_changes_between_members_as_percent_of_their_mean_size": 12.6}}}]}